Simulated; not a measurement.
{"formula": "SrAg9Zn2", "space_group": "I4_1/amd", "property": "relaxed structure and formation energy", "method": {"name": "r²SCAN", "program": "dft", "known_error": "On alloys and other crystals with few anions or none in our tests, it missed measured formation enthalpies by 0.05 eV per atom and volumes by 1.5% on average. Its competing phases and elements may have used any of our builds. Put on one zero, their energies agreed within 0.13 meV per atom in nine of ten, but about one magnetic run in fifty ended in another state."}, "notes": ["A learned potential took the relaxation's first steps, and DFT finished it. No distortion of lower symmetry was looked for, except any that an order of spins or orbitals brings, so the crystal may be unstable against one.", "The hull is built from a list of measured and predicted phases of these elements, in the same method. Most of those were relaxed by a learned potential and then loosely by DFT, which in a few left the potential's cell as it was.", "In our tests the cohesive energies of 22 transition metals missed by 0.4 eV per atom on average, and a compound carries its elements' errors in proportion.", "The states at the Fermi level are averaged over about 0.1 eV.", "A label such as Ag1 counts that element's sites, in the structure's order.", "The formation energy is relative to fcc Sr (ferromagnetic in r²SCAN, unlike the real metal; the moments lower that metal by about 8 meV per Sr atom), fcc Ag and hcp Zn.", "Our list of phases has no other structure of this formula, so none was compared."], "structure": {"origin_choice": 2, "cell": {"a": 11.225, "c": 7.223}, "sites": [["Sr", "4a", 0, 0.75, 0.125], ["Ag", "4b", 0, 0.25, 0.375], ["Ag", "32i", 0.1221, 0.0472, 0.1855], ["Zn", "8d", 0, 0, 0.5]], "relaxed_in": "r²SCAN", "before_relaxation": {"source": "a calculated one from the Alexandria database", "space_group": "I4_1/amd", "origin_choice": 2, "cell": {"a": 11.354, "c": 7.307}, "sites": [["Sr", "4a", 0, 0.75, 0.125], ["Ag", "4b", 0, 0.25, 0.375], ["Ag", "32i", 0.1221, 0.0468, 0.1844], ["Zn", "8d", 0, 0, 0.5]]}}, "values": {"formation_energy_eV_per_atom": -0.108, "energy_above_hull_meV_per_atom": 11, "cohesive_energy_eV_per_atom": 2.66, "band_gap_eV": 0.0, "states_at_fermi_level_per_eV_per_atom": 0.27, "unenhanced_sommerfeld_coefficient_mJ_per_K2_per_mol_of_atoms": 0.63, "density_g_per_cm3": 8.68, "volume_Å3_per_atom": 18.96, "magnetic_order": "none", "dimensions_of_bonding": 3, "is_polar": false, "nearest_neighbours_Å": {"Ag–Zn": 2.71, "Sr–Ag": 3.48}, "neighbours": {"Sr": "18 Ag (8 at 3.48, 2 at 3.61 and 8 at 3.63 Å) and 4 Zn at 3.90 Å", "Ag1": "4 Zn at 2.95 Å, 8 Ag at 2.99 Å and 2 Sr at 3.61 Å", "Ag2": "2 Zn at 2.71 and 2.73 Å, 8 Ag at 2.74 to 3.02 Å and 2 Sr at 3.48 and 3.63 Å", "Zn": "10 Ag (4 at 2.71, 4 at 2.73 and 2 at 2.95 Å) and 2 Sr at 3.90 Å"}, "lowest_mixture_of_other_formulas": [{"formula": "SrAg9Zn3", "space_group": "C2/m", "share_of_atoms": 0.722, "formation_energy_eV_per_atom": -0.123, "structure_is_from": "Alexandria"}, {"formula": "SrAg5", "space_group": "P6/mmm", "share_of_atoms": 0.167, "formation_energy_eV_per_atom": -0.181, "structure_is_from": "the Materials Project"}, {"formula": "Ag", "share_of_atoms": 0.111}], "energy_above_that_mixture_meV_per_atom": 11}, "notes_on_the_results": {"notes": ["The relaxed crystal is itself among the listed phases, one from Alexandria.", "No lower state came from starting with parallel spins."]}, "run_times": {"relaxation_and_ground_state": ["The learned potential PET-MAD, first guess at the structure, which DFT may not use (24 atoms): 12 s on 4 vCPUs (Intel Xeon).", "r²SCAN single point, 5 runs (24 atoms): from 20 s (24 k-points, spin-polarised) to 1.9 min (256 k-points) on 4 vCPUs, summing to 3.9 min.", "r²SCAN relaxation (24 atoms, 96 k-points, 5 steps): 14 s on 16 vCPUs (AMD EPYC).", "r²SCAN single point with band energies (24 atoms, 96 k-points, bands at 72 k-points): 84 s on 4 vCPUs (AMD EPYC 9R45).", "Together these used 26 vCPU-minutes."]}}